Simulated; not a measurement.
{"formula": "Cs2CdHfS4", "space_group": "Fddd", "property": "band gap", "method": {"name": "HSE06, without phonons or spin–orbit coupling, but for the values that name the coupling", "program": "dft", "known_error": "In our tests on 150 semiconductors to which it gave 1 to 4 eV, HSE06 missed the measured gap by 0.3 eV on average, and was up to about 1 eV too narrow in ionic ones."}, "notes": ["HSE06's band edges were sought on its k-mesh, at points where the ground state's bands lie at or near their edges, and where its own levels pointed to a narrower gap. So a place that symmetry doesn't fix is usually taken from those bands, and is only rough.", "The change that spin–orbit coupling makes to the gap is from HSE06 made self-consistent with it.", "Coordinates of k are in the reciprocal axes of the conventional cell."], "values": {"band_gap_eV": 3.99, "gap_type": "indirect, but nearly direct", "valence_top_at": "near k = (0.56, 0, 0)", "conduction_bottom_at": "Γ", "least_direct_gap_eV": 4.01, "least_direct_gap_at": "Γ", "band_gap_with_spin_orbit_eV": 3.99, "least_direct_gap_with_spin_orbit_eV": 4.01}, "structure": {"origin_choice": 2, "cell": {"a": 6.163, "b": 14.086, "c": 24.649}, "sites": [["Cs", "16g", 0.125, 0.125, 0.4462], ["Cd", "8a", 0.125, 0.125, 0.125], ["Hf", "8b", 0.125, 0.125, 0.625], ["S", "32h", 0.104, 0.2768, 0.9292]], "relaxed_in": "r²SCAN+rVV10", "starting_structure": "a calculated one from the Alexandria database"}, "ground_state": {"method": "r²SCAN+rVV10", "program": "dft", "energy_above_hull_meV_per_atom": 69, "band_gap_eV": 3.42, "band_gap_with_spin_orbit_eV": 3.42, "magnetic_order": "none"}, "run_times": {"this_property": ["HSE06 single point with band energies, 2 runs (16 atoms, 12 k-points): 15 s (bands at 1 k-point) and 28 s (bands at 5 k-points) on 16 vCPUs (Intel Xeon).", "HSE06+SOC single point with band energies (16 atoms, 12 k-points, bands at 1 k-point): 1.8 min on 32 vCPUs (Intel Xeon).", "Together these used 68 vCPU-minutes."]}}